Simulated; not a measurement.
{"formula": "V2Mo", "space_group": "I4/mmm", "property": "relaxed structure and formation energy", "method": {"name": "r²SCAN", "program": "dft", "known_error": "On alloys and other crystals with few anions or none in our tests, it missed measured formation enthalpies by 0.05 eV per atom and volumes by 1.5% on average. Its competing phases and elements may have used any of our builds. Put on one zero, their energies agreed within 0.13 meV per atom in nine of ten, but about one magnetic run in fifty ended in another state."}, "notes": ["A learned potential took the relaxation's first steps, and DFT finished it. No distortion of lower symmetry was looked for, except any that an order of spins or orbitals brings, so the crystal may be unstable against one.", "The hull is built from a list of measured and predicted phases of these elements, in the same method. Most of those were relaxed by a learned potential and then loosely by DFT, which in a few left the potential's cell as it was.", "In our tests the cohesive energies of 22 transition metals missed by 0.4 eV per atom on average, and a compound carries its elements' errors in proportion.", "The states at the Fermi level are averaged over about 0.1 eV.", "The formation energy is relative to bcc V and bcc Mo.", "Our list of phases has no other structure of this formula, so none was compared."], "caution": "Some of these results are doubtful; see the notes after them.", "structure": {"cell": {"a": 3.034, "c": 9.085}, "sites": [["V", "4e", 0, 0, 0.3339], ["Mo", "2a", 0, 0, 0]], "relaxed_in": "r²SCAN", "before_relaxation": {"source": "a calculated one from the Alexandria database", "space_group": "I4/mmm", "cell": {"a": 3.053, "c": 9.142}, "sites": [["V", "4e", 0, 0, 0.3337], ["Mo", "2a", 0, 0, 0]]}}, "values": {"formation_energy_eV_per_atom": -0.092, "energy_above_hull_meV_per_atom": 12, "cohesive_energy_eV_per_atom": 5.08, "band_gap_eV": 0.0, "states_at_fermi_level_per_eV_per_atom": 1.21, "unenhanced_sommerfeld_coefficient_mJ_per_K2_per_mol_of_atoms": 2.86, "density_g_per_cm3": 7.85, "volume_Å3_per_atom": 13.94, "magnetic_order": "none", "dimensions_of_bonding": 3, "is_polar": false, "nearest_neighbours_Å": {"V–Mo": 2.62}, "neighbours": {"V": "5 Mo (4 at 2.62 and 1 at 3.03 Å) and 9 V (4 at 2.63, 1 at 3.02 and 4 at 3.03 Å)", "Mo": "10 V (8 at 2.62 and 2 at 3.03 Å) and 4 Mo at 3.03 Å"}, "lowest_mixture_of_other_formulas": [{"formula": "V3Mo2", "space_group": "R-3m", "share_of_atoms": 0.8, "formation_energy_eV_per_atom": -0.121, "structure_is_by_analogy": true}, {"formula": "V14Mo", "space_group": "P-1", "share_of_atoms": 0.2, "formation_energy_eV_per_atom": -0.04, "structure_is_from": "our own calculations"}], "energy_above_that_mixture_meV_per_atom": 12}, "notes_on_the_results": {"notes": ["In a separate calculation of its elastic constants at 0 K, a strain lowered the structure's energy, so it came out mechanically unstable. These values are for it undistorted.", "The relaxed crystal is itself among the listed phases, one from Alexandria.", "No lower state came from starting with parallel or opposed spins."]}, "run_times": {"relaxation_and_ground_state": ["The learned potential PET-OMat, first guess at the structure, which DFT may not use (3 atoms): 9 s on 4 vCPUs (AMD EPYC).", "r²SCAN single point, 10 runs: from 6 s (3 atoms, 800 k-points, light settings) to 13 s (6 atoms, 400 k-points, spin-polarised, light settings) on 4 vCPUs (AMD EPYC), summing to 86 s.", "r²SCAN relaxation (3 atoms, 864 k-points, 4 steps): 7 s on 4 vCPUs (AMD EPYC).", "r²SCAN relaxation (3 atoms, 6,561 k-points, 6 steps): 13 s on 16 vCPUs (AMD EPYC).", "r²SCAN single point with band energies (3 atoms, 972 k-points, bands at 391 k-points): 9 s on 4 vCPUs (AMD EPYC).", "Together these used 11 vCPU-minutes."]}}